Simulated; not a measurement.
{"material": "amorphous Si₆₈B₃₂ oxide", "family": "silicate glasses and oxynitrides", "design": {"base": "Si", "second": "B", "second_percent": 32, "third": null, "third_percent": 0, "fourth": null, "fourth_percent": 0, "nitrogen": 0}, "nominal_atomic_percent": {"B": 11.27, "O": 64.79, "Si": 23.94}, "method": "The learned potential PET-MAD-S 1.6 cooled 6 melts of about 100 atoms (starting temperature 4200 to 4500 K) at 120 K/ps, with its pressure corrected to DFT's, to 45% of their starting temperature, and then to 300 K in a few ps. r²SCAN+rVV10 then relaxed each glass's atoms and volume at 0 K. Springs kept the hot anions from pairing. So fast a quench leaves more disorder than a real glass has, and the composition may really crystallise or unmix. VASP then calculated the cells in r²SCAN+rVV10 at one k-point, without spin. A learned potential proposes how the ions follow a strain or a field, and directions in which it slides are pinned. That can leave one cell's modulus a fifth too high. The moduli are Voigt's averages, an upper bound. Neighbours are counted within 1.32 times the cation's usual distance to its three nearest anions, and their means are over the cations. The mean bond length averages each kind of bond's median. The formation energy is from the elements' crystals and molecules, with no correction. The electrons' responses are plain r²SCAN's. The spectrum is of independent electrons on a finer mesh, with the empty bands raised by HSE06's shift. Tauc's line is fitted where α is 30,000 to 200,000 per cm, and no gap is given where it ends well below the cells' lowest transitions. The index is at 633 nm, from ε∞ in a finite field, with that spectrum's dispersion.", "check_against_measurements": {"summary": "Against measurements on dense films and bulk glasses of oxides and oxynitrides, this method's mean error, and its root-mean-square error in a change, were: density 1% low and 5% (45 cases); Young's modulus 18% low and 21% (29 cases); index 1% high and 3% (34 cases); dielectric constant κ 3% low and 37% (76 cases); Tauc gap 13% low and 23% (31 cases, and 1 with no value). Over amorphous materials of all sorts, they were 1% high and 2% for 50 bond lengths, and 1% high and 13% for 53 coordination numbers. No formation energy or thermal conductivity was compared.", "properties": {"density": {"bar": "met", "least_change_taken_as_resolved": "12%"}, "Young's modulus": {"bar": "missed, with an error in a change of 21% (23% among films), against a bar of 11% and 64% for predicting no change", "least_change_taken_as_resolved": "26%"}, "refractive index": {"bar": "missed, with an error in a change of 4.1% among films, against a bar of 3.5% and 19% for predicting no change", "least_change_taken_as_resolved": "7%"}, "dielectric constant κ": {"bar": "missed, with an error in a change of 37% (45% among films), against a bar of 15% and 90% for predicting no change", "least_change_taken_as_resolved": "57%"}, "Tauc gap": {"bar": "missed, with an error in a change of 23%, against a bar of 9% and 39% for predicting no change", "least_change_taken_as_resolved": "26%"}, "mean bond length": {"bar": "missed, with an error in a change of 2.7% among films, against a bar of 2% and 22% for predicting no change", "least_change_taken_as_resolved": "4%"}, "mean coordination number": {"bar": "missed, with an error in a change of 13% (15% among films), against a bar of 10% and 69% for predicting no change", "least_change_taken_as_resolved": "17%"}}}, "density_g_per_cm3": {"mean": 2.133, "standard_error": 0.032, "cells": 6}, "youngs_modulus_gpa": {"mean": 51.257, "standard_error": 2.807, "cells": 6}, "refractive_index": {"mean": 1.46, "standard_error": 0.01, "cells": 4}, "static_dielectric_constant": {"mean": 3.588, "standard_error": 0.098, "cells": 4}, "tauc_gap_ev": {"mean": 8.263, "standard_error": 0.087, "cells": 4}, "mean_coordination": {"mean": 3.675, "standard_error": 0.011, "cells": 6}, "mean_bond_length_angstrom": {"mean": 1.554, "standard_error": 0.002, "cells": 6}, "formation_energy_ev_per_atom": {"mean": -2.835, "standard_error": 0.01, "cells": 6}, "neighbours": {"B": {"O": {"number": 2.985, "median_distance_angstrom": 1.368}}, "O": {"B": {"number": 0.521, "median_distance_angstrom": 1.368}, "Si": {"number": 1.477, "median_distance_angstrom": 1.62}}, "Si": {"O": {"number": 4.0, "median_distance_angstrom": 1.62}}}, "spectrum": {"note": "Near and below the gap it includes the defect states that so fast a quench leaves.", "photon_energy_ev": [7.3, 7.8, 8.3, 8.8, 9.3, 9.8, 10.3, 10.8, 11.3], "epsilon_2": [0.0, 0.007, 0.037, 0.151, 0.457, 0.928, 1.312, 1.48, 1.685]}, "notes_on_the_results": {"remarks": ["HSE06's highest filled and lowest empty levels at Γ, which may be a defect's, lie 6.74, 7.23, 7.37, 7.38 eV apart in the cells. It puts the six levels on each side of the gap 1.14 eV further apart, on average, than r²SCAN does.", "Tauc's line is fitted to the cells' mean r²SCAN spectrum of independent electrons, raised by that much, where α is 30,000 to 200,000 cm⁻¹. α first reaches 10,000 cm⁻¹ at 8.35 eV and 100,000 cm⁻¹ at 9.25 eV.", "The cells' own indices are 1.478, 1.447, 1.439, 1.474, and those cells' mean density is 2.119 g/cm³."]}, "run_times": ["melt and quench on the learned potential PET-MAD-S 1.6, 6 runs (97 to 102 atoms): 2,838 to 7,536 s each on 4 vCPUs (AMD EPYC, Intel Xeon).", "r²SCAN+rVV10 relaxation in VASP, 6 runs (97 to 102 atoms): 224 to 1,117 s each on 16 vCPUs (AMD EPYC, Intel Xeon).", "r²SCAN response to a field in VASP, 4 runs (97 to 102 atoms): 716 to 1,279 s each on 16 vCPUs (AMD EPYC, Intel Xeon).", "r²SCAN+rVV10 force constants in VASP, 4 runs (97 to 102 atoms): 377 to 779 s each on 16 vCPUs (AMD EPYC, Intel Xeon).", "r²SCAN+rVV10 elastic constants in VASP, 6 runs (97 to 102 atoms): 709 to 1,104 s each on 16 vCPUs (AMD EPYC, Intel Xeon).", "HSE06 levels in VASP, 4 runs (97 to 102 atoms): 144 to 156 s each on 16 vCPUs (AMD EPYC, Intel Xeon).", "r²SCAN optical spectrum in VASP, 4 runs (97 to 102 atoms): 311 to 654 s each on 16 vCPUs (AMD EPYC, Intel Xeon).", "r²SCAN response to a field in VASP (again, by damped steps, as the Born charges had missed their sum rule) (102 atoms): 1,024 s on 16 vCPUs (Intel Xeon)."]}